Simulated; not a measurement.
{"film": "NiSi", "face": "NiSi(111)", "precursor": "Ni(acac)2", "co_reactants": ["SiH4", "H2"], "abbreviations": {"Hacac": "acetylacetone (enol), C5H8O2", "acac": "acetylacetonate, C5H7O2"}, "about": "A calculated cycle of thermal atomic layer deposition (ALD), in growth on one face of the film itself, so it says nothing of nucleation on another material. Its values are calculated, and use a measurement only where they say so. The precursor and the process may never have been tried, and volatility wasn't calculated. * marks an adsorbed species, (g) a gas and (s) a solid. Formulas show which atoms are joined, and no multiple bonds.", "caveat": "In rev-vdW-DF2's tests of this slab with Cl, CO and an adatom, a finer k-mesh than the energies' moved an energy of adsorption by up to 0.01 eV (0.8%), a wider cell (where the site was the same) by 0.009 eV (0.7%), and more held layers by 0.03 eV (2.3%), where the percentages are of those energies' mean size.", "series": ["Thermal ALD on NiSi(111) with SiH4 and then H2, in which the metal's precursor changes", "Thermal ALD on NiSi(111) from Ni(acac)2, in which the co-reactant changes", "Thermal ALD from Ni(acac)2 and SiH4 and then H2, in which the film or its face changes"], "conditions": "Ni(acac)2 at 10 Pa for 2 s, then SiH4 at 100 Pa for 10 s, then H2 at 100 Pa for 10 s, each followed by 5 s in vacuum.", "method": {"slab": "The slab was cut from the crystal at rev-vdW-DF2's lattice (a = 5.156, b = 3.364, c = 5.600 Å), and is 8.2 Å thick, with its lowest 57% of atoms held and Ni and Si outermost. In rev-vdW-DF2 it had the lowest surface energy, by only 1 to 3%, of 39 endings of 9 low-index faces that aren't polar, each in its smallest cell, at chemical potentials midway between those of the film's equilibria with its two neighbouring solids.", "dft": "Plane-wave PAW DFT in our DFT code. Each adsorbed fragment and each step was calculated alone on a slab about 11 to 14 Å wide. Learned potentials proposed poses and paths, and rev-vdW-DF2 gave the structures and the adsorbates' harmonic vibrations. r²SCAN+rVV10, optB88-vdW and RPBE are single points on those. optB88-vdW is close kin to rev-vdW-DF2, so their agreement shows little. RPBE has no dispersion, and can leave a molecule unbound on those structures, which acts as a false barrier to its landing, so its kinetics means little for bulky precursors.", "network": "The steps were listed by rule: the loss of each ligand, the scissions of small fragments, chosen transfers of H and of ligands, and the ways to volatile products. A step outside that list may be faster. A metal complex or silane that any of our cycles doses is taken only in the pose in which it lands, even where a step makes it on the face. Some have a form that is lower by 0.2 to about 2 eV, so such a step can be far too slow. A larger ligand breaks down only by the one or two routes that a rough search with the learned potential PET-MAD found easiest, and takes H in one order. That choice matters: for one Ru precursor, adding other cycles' carbon fragments cut the growth 7 to 600 times, and the precursor's own deposition thousands of times.", "rates": "Harmonic transition-state theory, on the adsorbates' own modes less a saddle's lowest, with those under 50 cm⁻¹ raised to that, and ideal gases with their full entropy. There's no tunnelling, and equivalent paths count once. Diffusion and a molecule's landing in its adsorbed state are assumed to have no barrier. An atom joins or leaves a solid, with no barrier, as a bare adatom. On a flat face a lone one usually lies well above the solid, so the last ligand may leave more easily at a real step or island. A metal atom can also do so with one of the face's O, as at a kink, and in a further run with one halogen. Either can give etching, which may or may not be real. Where DFT's layers of a compound film's own elements, or of Al or Zn, gather into islands, atoms also pass straight between those and the solids, which can speed etching as well as growth, though a step's values are a lone adatom's. Other atoms first have to leave theirs.", "simulation": "Our own mean-field rate equations, with 15 sites a nm² and nothing fitted to measurements, ran from the clean face for up to 100 cycles. Residues can go on building up for thousands, so even a growth that isn't marked as still changing may later fall, or stop. By-products never return, one with a metal, Si or B but no C or H leaves no faster than its vapour pressure in that functional allows (where it isn't also a reactant, and the calculated solids and 100 Pa of O2 can make it up; RPBE's is often many powers of ten above the others', and can give false etching), and the face keeps its structure. In a cycle, residues stay on top and block the face, and a solid that their chemical potentials favour is only noted. The precursor was also run by itself, on the steps that all its cycles on this face share, and once more with its metal's carbides, nitrides, oxides and phosphides free to grow and one atomic layer of the film within reach. Any carbon of its own can also become graphite, with no barrier, in a third such run, and in no other. In those three its own O, and its N except on a nitride, are crowded as its other fragments are. No other solid has a surface of its own, so the model can miss the growth of an oxide that ends a real window. The cycles ended sooner only where they repeated exactly, or were very slow to integrate. Any others are marked as still changing if their deposit varied by over 5% plus 0.005 atoms a nm² in the last 30, unless they swing. A swing's mean can depend on the time steps. The metal and each calculated compound of the film's two elements can grow, with no barrier to nucleation or to mixing, though a bare metal atom reaches a compound only through its pure solid, and one atomic layer of the earlier film can react in each cycle, or in the whole of a reactant's run by itself. Many windows rest on that depth. Si or B that nothing takes up stays adsorbed, so its dose limits itself by assumption. Bare foreign adatoms that are under 1e-20 a site name no solid, unless the face also holds islands of them, or bare carbon chains.", "crowding": "A fragment's binding weakens as in DFT's layers of it, or of one with the same two or more atoms other than H, and steeply beyond the densest, which a small cell can make too sharp for a large ligand. Any other, and NH3, is raised by the layer's spreading pressure times its van der Waals footprint, and if it's volatile by at most its binding. Any attraction in DFT's layers is left out, unless single atoms gather into islands. A gas with a calculated vapour pressure counts as volatile above 1e-4 Pa, a sharp switch that can itself start or stop the growth. Only this cycle's own layers lend their curves, so another cycle on this face may crowd the same fragment differently. A molecule that may lie on top of the layer takes almost no room, so one that evaporates slowly can pile up past a layer. A metal complex's saddle is raised as its reactants are, and any other by the mean of its two sides. There are no hydrogen bonds between unlike species, so NH3 and H2O are hindered too much. In 5678 of our rev-vdW-DF2 calculations of a fragment or a saddle in a layer of another, made after this rule was chosen, the mean rise was 0.52 eV, and 0.80 eV by this rule, whose mean error was 0.50 eV (77% of the rises' mean size). 40% of those layers were of O, CO, Cl or F, and 75% on pure metals. A full layer can jam, since a step's products need their whole size in it, which can give a false lack of growth. Growth can be very sensitive to those sizes: making one residue 7% smaller cut one cycle's a hundredfold, and giving fragments that differ only in H their own sizes, in place of one, moved some onsets by over 200 K, in several functionals alike. The model also assumes that H crowds only H, that bare metal atoms crowd only each other, that a co-reactant's own O, N, halogen, Si, B, Al or Zn species crowd only each other (but for O beside a halide or oxide precursor), and that all the rest crowd each other. In DFT's layers those groups do crowd each other. The assumption stands in for a real layer's defects and for reactions on top of it, so the groups' amounts can add up to more than a real face holds. One further run has a single group. Where a layer was calculated in two cells, and its lone fragment binds more strongly in the wider one than in the narrower, that gain is left out, as is any smaller repulsion."}, "checks_against_measurements": ["This model missed our pass mark against published processes (70% of each outcome right, and temperatures within 50 K, better than guessing their median and 75% in order). So did an earlier version, whose cases guided its changes. It ran at its own doses, on flat faces, and is fitted to no case, but wasn't built blind to any. Growth counted, self-limited or not, at any temperature that the paper tried, unless one foreign solid stayed favoured. The figures are rev-vdW-DF2's. Its new cases are too few for a pass. Of 6 processes that grew the metal, it grew it in 3, but all of those are just old cases with one more dose. In 6 that grew an oxide or a nitride, it grew no metal, but nothing else either. For 7 precursors, its temperatures of decomposition were a mean 219 K from the published ones (42% of the absolute temperature; +162 K with its sign), or 120 K (23%; +40 K) if their carbon can become graphite, against 85 K for guessing their median. Many of the published ones are only upper bounds, and one is disputed. On the old cases, which are no test of the changes, it grew the metal in 19 of the 24 that did (RPBE in 4, and rev-vdW-DF2 in 2 if every adsorbate crowds every other), and wrongly in 3 of the 11 that didn't. It was off by 78 K (16%; +58 K) in 18 lowest reported temperatures of growth, against 47 K for guessing, and by 267 K (50%; +255 K) in 8 of decomposition, or 126 K (24%; +37 K) with graphite, against 86 K. Temperatures outside 50 to 650 °C count as those ends, and without graphite 9 of the 15 precursors didn't decompose below 650 °C. Most of the processes that grew the metal burn the ligands of Ru, Rh or Ir, and none confirms the model's growth from a chloride, or of a silicide or an aluminide.", "Against the tabulated enthalpies of 26 whole reactions of 12 precursors (halides, carbonyls and RuO₄), for each molecule of precursor, the mean absolute error was 1.57 eV (47% of the mean size) in rev-vdW-DF2, 1.59 (47%) in r²SCAN+rVV10, 1.94 (57%) in optB88-vdW and 1.76 (52%) in RPBE. Every one was too far uphill in every method, so the methods' spread doesn't show this error. VASP repeated three of them in all but RPBE, and was a further 0.05 to 0.36 eV uphill (2% to 13% of the error). In rev-vdW-DF2, 93 differences between them of over 0.3 eV (5.1 on average) were 15% off, and 95% had the right sign. So rev-vdW-DF2 missed our pass mark (0.5 eV and 15%). For 3 that burn two precursors' ligands, the mean absolute error was 5.53 eV (8.9% of the mean size) in rev-vdW-DF2, 4.46 (7.1%) in r²SCAN+rVV10, 5.67 (9.1%) in optB88-vdW and 4.88 (7.8%) in RPBE. So rev-vdW-DF2 missed our pass mark (the same).", "Against 15 barriers of small molecules on Ru, Rh, Ir and NiAl, derived from measurements (three are those of functionals that match molecular beams, one of them RPBE), the mean absolute error was 0.41 eV (46% of the mean size) in rev-vdW-DF2, 0.50 (55%) in r²SCAN+rVV10, 0.35 (39%) in optB88-vdW and 0.16 (18%) in RPBE. On average rev-vdW-DF2 put the 7 from the gas 0.56 eV (77%) too low, the 5 splittings on the surface 0.29 eV (31%) too low and the 3 recombinations 0.28 eV (22%) too high. In rev-vdW-DF2, 29 differences between them of over 0.2 eV (0.87 on average) were 58% off, and 86% had the right sign. So rev-vdW-DF2 missed our pass mark (0.2 eV and 25%, with differences under 50% off and 85% right in sign). RPBE met it. Trends between faces are barely tested. No measured case had a halogen, a precursor or a large ligand, or was on Mo or a silicide.", "Against 9 binding energies of H, O and small molecules on Ru, Rh and Ir, derived from measurements, the mean absolute error was 0.33 eV (29% of the mean size) in rev-vdW-DF2, 0.49 (43%) in r²SCAN+rVV10, 0.33 (29%) in optB88-vdW and 0.29 (25%) in RPBE. In rev-vdW-DF2, all of them were too strong. RPBE's error is mostly that of NH₃ and two alkanes, which it binds too weakly or not at all. In rev-vdW-DF2, 7 differences between them of over 0.2 eV (0.61 on average) were 25% off, and 100% had the right sign. So rev-vdW-DF2 missed our pass mark (0.2 eV and 25%, with differences under 50% off and 85% right in sign). Trends between faces are barely tested. No measured case had a halogen, a precursor or a large ligand, or was on Mo or a compound."], "this_network": {"fragments": 74, "steps": {"with a saddle": 101, "with no saddle on their lowest proposed path": 1, "with an estimated top": 1}, "layers": 15}, "how_steps_are_given": "Each functional's list is the reaction energy and the barrier (electronic, in eV), and log10 of the rate constant per second at 200, 300 and 400 °C. All are for the bare face, and count from reactants that lie apart, so crowding changes them. A rate is the constant times each reactant's coverage, and a landing's is for one site at its dose's pressure. The bonds and the prefactor are rev-vdW-DF2's, and the prefactor goes with the electronic barrier at 300 °C. The lists of fastest steps rank only scissions, chosen transfers and desorption, and not additions or most other reverse steps, which may be faster.", "cycle": {"simulation": "rev-vdW-DF2's at 425 °C", "outcome": "self-limited growth, off the film's composition, with solid SiC favoured", "its last cycle's balance for each Ni atom, to two figures, without traces but with side reactions, which an endless supply of gas can make huge": "Ni(acac)2(g) + 0.72 H2(g) + 2 SiH4(g) → NiSi2(s) + 0.066 CH2CCHCCH(g) + 0.057 CH3CHCH2(g) + 0.36 CH3CCH(g) + 3.5 C2H4(g) + 0.42 C2H2(g) + 0.65 CO(g) + 3.4 H2O(g)", "route": "One closed route along that cycle's net flows, for one unit of NiSi2. Others run beside it, so its net reaction needn't be the balance.", "net": {"reaction": "Ni(acac)2(g) + 3 H2(g) + 2 SiH4(g) → NiSi2(s) + 5 C2H4(g) + 4 H2O(g)", "electronic energy, and free energy at 200, 300 and 400 °C with each gas at 1 bar, in eV": {"rev-vdW-DF2": [-0.81, -2.76, -3.32, -3.85], "r²SCAN+rVV10": [-0.77, -2.72, -3.27, -3.8], "optB88-vdW": [-0.32, -2.27, -2.83, -3.36], "RPBE": [-1.68, -3.63, -4.18, -4.72]}, "agreement": "The functionals agree on the sign at 300 °C, where they differ by up to 1.35 eV, or 40% of its mean size.", "by_other_methods": {"about": "Enthalpy at 298 K, partly from measurement. The gases and the solid's free atoms are in each method, in Gaussians, with rev-vdW-DF2's vibrations. The atoms condense by their elements' measured enthalpies of sublimation (CRC Handbook, 2000), and a compound forms from its elements in rev-vdW-DF2. It has no spin–orbit coupling, whose lowering of a heavy atom would put deposition further downhill. No rate or simulation uses it. Against the tabulated enthalpies of 12 reductions of gaseous halides and oxides by H₂, the mean absolute error was 0.46 eV (20% of the mean size) in ωB97M-V, 0.55 (23%) in ωB97M(2) and 0.35 (15%) in CCSD(T). So ωB97M-V missed our pass mark (0.5 eV and 15%). On the 26 reactions by which the slabs' methods were checked, the mean absolute error was 0.72 eV (21% of the mean size) in ωB97M-V, 0.85 (25%) in ωB97M(2) and 0.32 (9.4%) in CCSD(T). On the 3 that burn ligands, the mean absolute error was 1.68 eV (2.7% of the mean size) in ωB97M-V, 1.68 (2.7%) in ωB97M(2) and 0.32 (2.1%) in CCSD(T) (on the 1 that gave a value). No scored case had Rh or Ir. The double hybrid ωB97M(2) can break down on Ni and Co complexes: it gives 4.0 eV for Ni(CO)4 → Ni + 4 CO, over twice CCSD(T)'s 1.9. No scored case had Co.", "enthalpy_at_25_°C_eV": {"CCSD(T)": -1.31, "ωB97M-V": -1.19, "ωB97M(2)": -0.5}}}, "doses": [{"dose": "Ni(acac)2", "sum": "Ni(acac)2(g) + 2 C2* + 2 Si* → NiSi2(s) + 2 CH2CCC* + 2 CHCCH* + 3 H2(g) + 4 O*", "steps": [{"step": "Ni(acac)2(g) → Ni(acac)2*", "rev-vdW-DF2": [-2.47, 0.0, 3.7, 3.7, 3.6], "r²SCAN+rVV10": [-2.86, 0.0, 3.7, 3.7, 3.6], "optB88-vdW": [-2.65, 0.0, 3.7, 3.7, 3.6], "RPBE": [-0.01, 0.0, -3.5, -3.4, -3.3]}, {"step": "Ni(acac)2* → Ni(acac)* + acac*", "note": "Its top is the highest of several saddles.", "rev-vdW-DF2": [-2.69, 0.05, 11.9, 12.0, 12.0], "r²SCAN+rVV10": [-2.8, 0.0, 13.0, 13.1, 13.1], "optB88-vdW": [-2.44, 0.07, 11.7, 11.8, 11.9], "RPBE": [-2.45, 0.22, 10.1, 10.5, 10.8], "bonds_at_the_saddle": "Ni–O 1.95 Å", "log10_prefactor": 12.4}, {"step": "Ni(acac)* → Ni* + acac*", "note": "Its lowest proposed path had no saddle. Any further barrier is the height of a pose on that path over the lowest one.", "rev-vdW-DF2": [-0.37, 0.15, 11.6, 11.9, 12.2], "r²SCAN+rVV10": [-0.41, 0.16, 11.5, 11.9, 12.2], "optB88-vdW": [-0.39, 0.12, 11.9, 12.2, 12.5], "RPBE": [-0.25, 0.08, 12.4, 12.6, 12.8], "log10_prefactor": 13.3}, {"step": "acac* → CH3C(CH)O* + CH3CO*", "times": "2", "rev-vdW-DF2": [-0.45, 0.75, 5.6, 6.9, 7.9], "r²SCAN+rVV10": [-0.6, 0.79, 5.2, 6.6, 7.6], "optB88-vdW": [-0.43, 0.69, 6.3, 7.5, 8.4], "RPBE": [-0.65, 0.6, 7.2, 8.3, 9.0], "bonds_at_the_saddle": "C–C 2.30 Å", "log10_prefactor": 13.6}, {"step": "CH3C(CH)O* → CH3CCH* + O*", "times": "2", "rev-vdW-DF2": [-0.78, 1.05, 1.4, 3.2, 4.6], "r²SCAN+rVV10": [-0.9, 1.19, -0.2, 2.0, 3.5], "optB88-vdW": [-0.8, 1.04, 1.4, 3.3, 4.6], "RPBE": [-0.68, 1.28, -1.1, 1.2, 2.8], "bonds_at_the_saddle": "C–O 1.81 Å", "log10_prefactor": 12.5}, {"step": "CH3CCH* → CH2CCH* + H*", "times": "2", "rev-vdW-DF2": [0.01, 1.2, 1.1, 3.1, 4.5], "r²SCAN+rVV10": [-0.07, 1.2, 1.1, 3.1, 4.5], "optB88-vdW": [0.02, 1.3, 0.1, 2.2, 3.8], "RPBE": [0.16, 1.39, -0.9, 1.4, 3.1], "bonds_at_the_saddle": "C–H 1.62 Å", "log10_prefactor": 13.6}, {"step": "CH2CCH* → CHCCH* + H*", "times": "2", "rev-vdW-DF2": [-0.11, 1.24, 1.3, 3.3, 4.7], "r²SCAN+rVV10": [-0.23, 1.22, 1.5, 3.5, 4.9], "optB88-vdW": [-0.09, 1.28, 0.8, 2.9, 4.4], "RPBE": [0.05, 1.37, -0.1, 2.2, 3.8], "bonds_at_the_saddle": "C–H 1.67 Å", "log10_prefactor": 14.2}, {"step": "CH3CO* → CH3C* + O*", "times": "2", "rev-vdW-DF2": [-0.76, 0.59, 7.1, 8.1, 8.9], "r²SCAN+rVV10": [-0.85, 0.6, 6.9, 8.0, 8.7], "optB88-vdW": [-0.78, 0.57, 7.3, 8.3, 9.0], "RPBE": [-0.65, 0.79, 5.0, 6.4, 7.4], "bonds_at_the_saddle": "C–O 1.98 Å", "log10_prefactor": 13.3}, {"step": "CH3C* → CH2C* + H*", "times": "2", "rev-vdW-DF2": [-0.26, 0.89, 4.4, 5.8, 6.8], "r²SCAN+rVV10": [-0.45, 0.83, 5.0, 6.3, 7.2], "optB88-vdW": [-0.26, 0.9, 4.2, 5.6, 6.7], "RPBE": [-0.15, 1.04, 2.7, 4.4, 5.6], "bonds_at_the_saddle": "C–H 1.59 Å", "log10_prefactor": 13.6}, {"step": "CH2C* + C2* → CH2CCC*", "times": "2", "rev-vdW-DF2": [-0.51, 1.52, -1.8, 1.0, 3.0], "r²SCAN+rVV10": [-0.47, 1.78, -4.6, -1.3, 1.1], "optB88-vdW": [-0.49, 1.48, -1.4, 1.3, 3.3], "RPBE": [-0.43, 1.36, -0.1, 2.4, 4.2], "bonds_at_the_saddle": "C–C 2.08 Å", "log10_prefactor": 14.4}, {"step": "2 H* → H2*", "times": "3", "rev-vdW-DF2": [1.15, 1.33, -0.4, 2.0, 3.7], "r²SCAN+rVV10": [1.43, 1.52, -2.3, 0.4, 2.3], "optB88-vdW": [1.15, 1.39, -1.0, 1.5, 3.2], "RPBE": [1.08, 1.35, -0.6, 1.8, 3.5], "bonds_at_the_saddle": "H–H 0.88 Å", "log10_prefactor": 13.7}, {"step": "H2* → H2(g)", "times": "3", "rev-vdW-DF2": [0.07, 0.07, 10.9, 10.9, 10.8], "r²SCAN+rVV10": [0.06, 0.06, 11.0, 11.0, 10.9], "optB88-vdW": [0.08, 0.08, 10.7, 10.7, 10.7], "RPBE": [-0.02, 0.0, 11.8, 11.6, 11.4], "log10_prefactor": 11.5}, {"step": "Ni* → Ni(s)", "reaction_energy_eV": {"rev-vdW-DF2": 0.51, "r²SCAN+rVV10": 0.51, "optB88-vdW": 0.49, "RPBE": 0.59}}, {"step": "1/2 Ni(s) + Si* → 1/2 NiSi2(s)", "times": "2", "reaction_energy_eV": {"rev-vdW-DF2": -0.02, "r²SCAN+rVV10": 0.07, "optB88-vdW": -0.04, "RPBE": 0.0}}]}, {"dose": "SiH4", "sum": "2 SiH4(g) → 4 H2(g) + 2 Si*", "steps": [{"step": "SiH4(g) → SiH4*", "times": "2", "rev-vdW-DF2": [-0.27, 0.0, 5.2, 5.1, 5.1], "r²SCAN+rVV10": [-0.28, 0.0, 5.2, 5.1, 5.1], "optB88-vdW": [-0.31, 0.0, 5.2, 5.1, 5.1], "RPBE": [0.13, 0.13, 2.6, 3.0, 3.4]}, {"step": "SiH4* → SiH3* + H*", "times": "2", "rev-vdW-DF2": [-1.21, 0.2, 9.3, 9.7, 9.9], "r²SCAN+rVV10": [-1.43, 0.15, 9.8, 10.1, 10.3], "optB88-vdW": [-1.19, 0.25, 8.8, 9.2, 9.5], "RPBE": [-1.19, 0.25, 8.8, 9.2, 9.5], "bonds_at_the_saddle": "Si–H 1.55 Å", "log10_prefactor": 11.4}, {"step": "SiH3* → SiH2* + H*", "times": "2", "rev-vdW-DF2": [-0.44, 0.41, 8.4, 9.1, 9.5], "r²SCAN+rVV10": [-0.56, 0.31, 9.4, 9.9, 10.3], "optB88-vdW": [-0.39, 0.54, 7.0, 7.9, 8.6], "RPBE": [-0.4, 0.5, 7.4, 8.2, 8.8], "bonds_at_the_saddle": "Si–H 2.18 Å", "log10_prefactor": 12.6}, {"step": "SiH2* → SiH* + H*", "times": "2", "rev-vdW-DF2": [-0.92, 0.3, 9.6, 10.0, 10.4], "r²SCAN+rVV10": [-1.16, 0.25, 10.1, 10.5, 10.8], "optB88-vdW": [-0.81, 0.41, 8.3, 9.0, 9.5], "RPBE": [-0.87, 0.34, 9.1, 9.6, 10.0], "bonds_at_the_saddle": "Si–H 1.81 Å", "log10_prefactor": 12.7}, {"step": "SiH* → Si* + H*", "times": "2", "rev-vdW-DF2": [-0.28, 0.56, 7.5, 8.5, 9.2], "r²SCAN+rVV10": [-0.32, 0.56, 7.5, 8.5, 9.2], "optB88-vdW": [-0.27, 0.62, 6.9, 8.0, 8.8], "RPBE": [-0.26, 0.6, 7.1, 8.2, 8.9], "bonds_at_the_saddle": "Si–H 2.02 Å", "log10_prefactor": 13.5}, {"step": "2 H* → H2*", "times": "4", "values": "as above"}, {"step": "H2* → H2(g)", "times": "4", "values": "as above"}]}, {"dose": "H2", "sum": "2 CH2CCC* + 2 CHCCH* + 10 H2(g) + 4 O* → 5 C2H4(g) + 4 H2O(g) + 2 C2*", "steps": [{"step": "CH2CCC* → CH2C* + C2*", "times": "2", "rev-vdW-DF2": [0.51, 2.04, -6.9, -3.2, -0.6], "r²SCAN+rVV10": [0.47, 2.25, -9.1, -5.0, -2.1], "optB88-vdW": [0.49, 1.97, -6.1, -2.6, 0.0], "RPBE": [0.43, 1.79, -4.2, -1.0, 1.3], "bonds_at_the_saddle": "C–C 2.08 Å", "log10_prefactor": 14.8}, {"step": "CHCCH* → CHC* + CH*", "times": "2", "rev-vdW-DF2": [0.71, 1.85, -6.0, -2.7, -0.3], "r²SCAN+rVV10": [0.72, 1.88, -6.3, -2.9, -0.5], "optB88-vdW": [0.69, 1.88, -6.3, -2.9, -0.5], "RPBE": [0.68, 2.02, -7.8, -4.1, -1.5], "bonds_at_the_saddle": "C–C 2.10 Å", "log10_prefactor": 13.6}, {"step": "H2(g) → H2*", "times": "10", "rev-vdW-DF2": [-0.07, 0.0, 5.8, 5.7, 5.7], "r²SCAN+rVV10": [-0.06, 0.0, 5.8, 5.7, 5.7], "optB88-vdW": [-0.08, 0.0, 5.8, 5.7, 5.7], "RPBE": [0.02, 0.02, 5.8, 5.7, 5.7]}, {"step": "H2* → 2 H*", "times": "10", "rev-vdW-DF2": [-1.15, 0.18, 7.8, 8.0, 8.2], "r²SCAN+rVV10": [-1.43, 0.09, 8.8, 8.9, 8.9], "optB88-vdW": [-1.15, 0.25, 7.1, 7.5, 7.7], "RPBE": [-1.08, 0.28, 6.8, 7.2, 7.5], "bonds_at_the_saddle": "H–H 0.88 Å", "log10_prefactor": 9.6}, {"step": "CH2C* + H* → CH2CH*", "times": "2", "rev-vdW-DF2": [-0.42, 1.58, -2.8, 0.0, 2.0], "r²SCAN+rVV10": [-0.36, 1.76, -4.8, -1.6, 0.6], "optB88-vdW": [-0.43, 1.63, -3.5, -0.5, 1.5], "RPBE": [-0.52, 1.53, -2.4, 0.4, 2.3], "bonds_at_the_saddle": "C–H 1.62 Å", "log10_prefactor": 13.9}, {"step": "CHC* + H* → C2H2*", "times": "2", "rev-vdW-DF2": [-0.7, 1.15, 1.6, 3.6, 5.1], "r²SCAN+rVV10": [-0.73, 1.25, 0.6, 2.8, 4.4], "optB88-vdW": [-0.7, 1.21, 1.0, 3.2, 4.7], "RPBE": [-0.82, 1.25, 0.6, 2.8, 4.3], "bonds_at_the_saddle": "C–H 1.88 Å", "log10_prefactor": 13.8}, {"step": "2 CH* → C2H2*", "rev-vdW-DF2": [-0.19, 1.48, -3.1, -0.3, 1.6], "r²SCAN+rVV10": [-0.15, 1.59, -4.2, -1.2, 0.9], "optB88-vdW": [-0.2, 1.5, -3.3, -0.5, 1.5], "RPBE": [-0.3, 1.45, -2.7, 0.0, 1.9], "bonds_at_the_saddle": "C–C 2.11 Å", "log10_prefactor": 12.7}, {"step": "C2H2* + H* → CH2CH*", "times": "3", "rev-vdW-DF2": [-0.23, 1.06, 2.0, 3.9, 5.3], "r²SCAN+rVV10": [-0.15, 1.23, 0.3, 2.5, 4.1], "optB88-vdW": [-0.24, 1.14, 1.2, 3.3, 4.7], "RPBE": [-0.23, 1.26, -0.1, 2.2, 3.8], "bonds_at_the_saddle": "C–H 1.83 Å", "log10_prefactor": 13.3}, {"step": "CH2CH* + H* → C2H4*", "times": "5", "rev-vdW-DF2": [0.35, 1.72, -4.4, -1.3, 0.9], "r²SCAN+rVV10": [0.5, 1.9, -6.4, -2.9, -0.4], "optB88-vdW": [0.34, 1.72, -4.4, -1.3, 0.9], "RPBE": [0.27, 1.77, -5.0, -1.7, 0.5], "bonds_at_the_saddle": "C–H 1.88 Å", "log10_prefactor": 13.9}, {"step": "C2H4* → C2H4(g)", "times": "5", "rev-vdW-DF2": [1.76, 1.76, -0.8, 2.3, 4.5], "r²SCAN+rVV10": [2.01, 2.01, -3.6, 0.0, 2.5], "optB88-vdW": [1.74, 1.74, -0.6, 2.5, 4.6], "RPBE": [1.14, 1.14, 5.7, 7.7, 9.1], "log10_prefactor": 17.7}, {"step": "H* + O* → OH*", "times": "8", "rev-vdW-DF2": [0.51, 1.43, -1.4, 1.1, 2.9], "r²SCAN+rVV10": [0.59, 1.59, -3.1, -0.3, 1.7], "optB88-vdW": [0.56, 1.55, -2.6, 0.1, 2.1], "RPBE": [0.35, 1.47, -1.8, 0.8, 2.7], "bonds_at_the_saddle": "O–H 1.27 Å", "log10_prefactor": 13.7}, {"step": "2 OH* → H2O* + O*", "times": "4", "rev-vdW-DF2": [0.89, 0.89, 2.5, 4.2, 5.5], "r²SCAN+rVV10": [0.93, 0.93, 2.0, 3.9, 5.2], "optB88-vdW": [0.95, 0.95, 1.9, 3.7, 5.0], "RPBE": [1.06, 1.06, 0.7, 2.7, 4.2], "bonds_at_the_saddle": "O–H 1.14 Å, H–O 1.34 Å", "log10_prefactor": 12.1}, {"step": "H2O* → H2O(g)", "times": "4", "rev-vdW-DF2": [0.6, 0.6, 9.8, 10.8, 11.4], "r²SCAN+rVV10": [0.78, 0.78, 7.8, 9.1, 10.0], "optB88-vdW": [0.56, 0.56, 10.2, 11.1, 11.6], "RPBE": [0.21, 0.21, 13.0, 13.1, 13.1], "log10_prefactor": 16.0}]}]}, "competing_reactions": {"fastest_steps_of_each_reactant_and_ligand": {"Ni(acac)2*": [{"step": "Ni(acac)2* → Ni(acac)* + acac*", "values": "as above"}, {"step": "Ni(acac)2* → Ni(CH3C(O)CHC(CH2)O)(acac)* + H*", "note": "Its top is the highest of several saddles.", "rev-vdW-DF2": [-1.86, 0.47, 9.0, 9.6, 10.0], "r²SCAN+rVV10": [-2.04, 0.49, 8.8, 9.4, 9.8], "optB88-vdW": [-1.75, 0.64, 7.1, 8.0, 8.6], "RPBE": [-1.66, 0.74, 6.0, 7.1, 7.9], "bonds_at_the_saddle": "C–H 1.60 Å", "log10_prefactor": 13.6}, {"step": "Ni(acac)2* + H* → Ni(acac)* + Hacac*", "note": "Its top isn't a converged saddle, but is held where a learned potential's was.", "rev-vdW-DF2": [-1.57, 0.71, 4.4, 5.8, 6.7], "r²SCAN+rVV10": [-1.61, 1.01, 1.2, 3.1, 4.4], "optB88-vdW": [-1.23, 0.87, 2.7, 4.3, 5.5], "RPBE": [-1.19, 0.7, 4.5, 5.8, 6.8], "log10_prefactor": 12.0}, {"step": "Ni(acac)2* → Ni(acac)2(g)", "rev-vdW-DF2": [2.47, 2.47, -6.0, -1.5, 1.7], "r²SCAN+rVV10": [2.86, 2.86, -10.2, -4.9, -1.3], "optB88-vdW": [2.65, 2.65, -8.0, -3.1, 0.3], "RPBE": [0.01, 0.01, 13.0, 13.1, 13.1], "log10_prefactor": 20.2}], "SiH4*": [{"step": "SiH4* → SiH4(g)", "rev-vdW-DF2": [0.27, 0.27, 11.3, 11.6, 11.8], "r²SCAN+rVV10": [0.28, 0.28, 11.2, 11.5, 11.7], "optB88-vdW": [0.31, 0.31, 10.9, 11.3, 11.5], "RPBE": [-0.13, 0.0, 13.0, 13.1, 13.1], "log10_prefactor": 14.0}, {"step": "SiH4* → SiH3* + H*", "values": "as above"}], "H2*": [{"step": "H2* → H2(g)", "values": "as above"}, {"step": "H2* → 2 H*", "values": "as above"}], "acac*": [{"step": "acac* → CH3C(CH)O* + CH3CO*", "values": "as above"}, {"step": "acac* → CH3C(O)CHC(CH2)O* + H*", "rev-vdW-DF2": [-0.23, 0.78, 5.7, 6.9, 7.7], "r²SCAN+rVV10": [-0.35, 0.81, 5.3, 6.6, 7.4], "optB88-vdW": [-0.24, 0.78, 5.7, 6.9, 7.7], "RPBE": [-0.14, 0.84, 5.0, 6.3, 7.2], "bonds_at_the_saddle": "C–H 1.50 Å", "log10_prefactor": 13.7}]}, "the_precursor_alone": {"about": "One dose and purge of the precursor on the clean face at 400 °C, in rev-vdW-DF2's simulation.", "gases_given_off_less_taken_up_per_nm2": {"H2(g)": 3.7, "Ni(acac)2(g)": -1.1, "CH3CCH(g)": 0.14, "CO(g)": 0.064, "C2H2(g)": 0.034, "CH2CCHCCH(g)": 0.0064}, "left_on_each_nm2": {"O*": 4.2, "Si*": 2.6, "Ni*": 1.3, "CHCCH*": 1.1, "CH2CCHCCH*": 0.74, "CH2CCC*": 0.7}, "one_of_its_routes": "Ni(acac)2(g) → Ni* + 2 CH2CCHCCH* + 3 H2(g) + 4 O*", "steps": [{"step": "Ni(acac)2(g) → Ni(acac)2*", "values": "as above"}, {"step": "Ni(acac)2* → Ni(acac)* + acac*", "values": "as above"}, {"step": "Ni(acac)* → Ni* + acac*", "values": "as above"}, {"step": "acac* → CH3C(O)CHC(CH2)O* + H*", "times": "2", "values": "as above"}, {"step": "CH3C(O)CHC(CH2)O* → CH3CCHC(CH2)O* + O*", "times": "2", "rev-vdW-DF2": [-0.69, 0.74, 5.6, 7.0, 7.9], "r²SCAN+rVV10": [-0.77, 0.78, 5.2, 6.6, 7.6], "optB88-vdW": [-0.7, 0.73, 5.7, 7.0, 8.0], "RPBE": [-0.58, 0.93, 3.7, 5.4, 6.6], "bonds_at_the_saddle": "C–O 1.95 Å", "log10_prefactor": 13.5}, {"step": "CH3CCHC(CH2)O* → CH3CCHCCH2* + O*", "times": "2", "rev-vdW-DF2": [-1.31, 1.13, 2.2, 4.2, 5.7], "r²SCAN+rVV10": [-1.45, 1.21, 1.4, 3.5, 5.1], "optB88-vdW": [-1.34, 1.05, 3.1, 5.0, 6.3], "RPBE": [-1.36, 0.94, 4.2, 5.9, 7.1], "bonds_at_the_saddle": "C–O 2.30 Å", "log10_prefactor": 14.2}, {"step": "CH3CCHCCH2* → CH2CCHCCH2* + H*", "times": "2", "rev-vdW-DF2": [-0.06, 1.06, 2.8, 4.5, 5.7], "r²SCAN+rVV10": [-0.21, 1.08, 2.5, 4.3, 5.6], "optB88-vdW": [-0.03, 1.07, 2.7, 4.4, 5.7], "RPBE": [0.04, 1.22, 1.2, 3.2, 4.6], "bonds_at_the_saddle": "C–H 1.62 Å", "log10_prefactor": 13.9}, {"step": "CH2CCHCCH2* → CH2CCHCCH* + H*", "times": "2", "rev-vdW-DF2": [-0.17, 1.27, 0.5, 2.7, 4.2], "r²SCAN+rVV10": [-0.23, 1.29, 0.3, 2.5, 4.0], "optB88-vdW": [-0.24, 1.28, 0.3, 2.5, 4.1], "RPBE": [-0.19, 1.38, -0.7, 1.7, 3.4], "bonds_at_the_saddle": "C–H 1.66 Å", "log10_prefactor": 13.8}, {"step": "2 H* → H2*", "times": "3", "values": "as above"}, {"step": "H2* → H2(g)", "times": "3", "values": "as above"}]}, "by_thermodynamics": {"about": "Each reactant's most favourable overall reaction by itself or with the film, whatever its rate, among the calculated solids and this network's gases, by rev-vdW-DF2's free energy at 300 °C.", "Ni(acac)2": {"reaction": "25 NiSi(s) + Ni(acac)2(g) → 13 Ni2Si(s) + 2 SiO2(s) + 10 SiC(s) + 7 H2(g)", "electronic energy, and free energy at 200, 300 and 400 °C with each gas at 1 bar, in eV": {"rev-vdW-DF2": [-10.33, -14.33, -14.87, -15.39], "r²SCAN+rVV10": [-12.26, -16.26, -16.8, -17.32], "optB88-vdW": [-11.49, -15.49, -16.03, -16.55], "RPBE": [-6.59, -10.59, -11.13, -11.65]}, "agreement": "The functionals agree on the sign at 300 °C, where they differ by up to 5.67 eV, or 39% of its mean size."}, "SiH4": {"reaction": "NiSi(s) + SiH4(g) → NiSi2(s) + 2 H2(g)", "electronic energy, and free energy at 200, 300 and 400 °C with each gas at 1 bar, in eV": {"rev-vdW-DF2": [-0.23, -0.75, -0.85, -0.95], "r²SCAN+rVV10": [-0.29, -0.81, -0.91, -1.01], "optB88-vdW": [-0.08, -0.61, -0.7, -0.8], "RPBE": [-0.02, -0.54, -0.64, -0.74]}, "agreement": "The functionals agree on the sign at 300 °C, where they differ by up to 0.27 eV, or 35% of its mean size."}, "H2": "none"}, "decomposition_in_the_gas": {"method": "Single points in Gaussian bases in our DFT code, on PBE0-D3(BJ) structures, for the single steps that a search with the learned potential OrbMol-v2 found likeliest. Saddles have transition-state theory's rates, and bonds that break without one a ceiling, from rejoining at every collision. The rates are for 10 Pa of the vapour in 100 Pa of N2, and are forward ones alone, so less is lost where the products rejoin. Surfaces, chains and routes of several steps aren't counted, and can be far faster. Against 5 measured rates of silanes' and aluminium alkyls' eliminations at high pressure, the rates were off by a mean factor of 18.1 in ωB97M-V, 19.8 in PBE0-D3(BJ) and 86.0 in r²SCAN-D4. As free-energy barriers, in ωB97M-V, 8 differences between them of over 0.2 eV (0.68 on average) were 29% off, and 100% had the right sign. So ωB97M-V missed our pass mark (tenfold, with differences under 50% off and 85% right in sign). No transition metal's rate was checked, nor the slowing at low pressure. These rates aren't in the simulation.", "Ni(acac)2": {"fastest_at_400_°C": "Ni(acac)2 → Ni(acac)(CH3) + CH3C(O)CHCO", "doubts": ["Some of these results are doubtful; see the notes after them."], "log10 of a ceiling on the calculated channels' forward rate per second at 200, 300 and 400 °C": {"ωB97M-V": [-10.2, -6.0, -3.0], "PBE0-D3(BJ)": [-9.4, -5.3, -2.4], "r²SCAN-D4": [-10.0, -4.3, -0.3], "ωB97M(2)": [-12.4, -6.2, -1.9], "CCSD(T)": [-10.5, -4.7, -0.6]}, "notes_on_the_results": {"doubts": ["The fastest channel, Ni(acac)2 → Ni(acac)(CH3) + CH3C(O)CHCO, needs a change of spin, so its real rate may be lower by many powers of ten.", "ωB97M-V's barrier of Ni(acac)2 → Ni(acac)(CH3) + CH3C(O)CHCO is 31 kJ/mol above CCSD(T)'s 192 (both electronic), so the main value is unsure."]}}, "SiH4": {"fastest_at_400_°C": "SiH4 → SiH2 + H2", "doubts": ["This molecule is one of the check's. At 837 °C and high pressure, ωB97M-V's rate for single molecules is 7.4 times too slow."], "log10 of the calculated channels' forward rate per second at 200, 300 and 400 °C": {"ωB97M-V": [-13.9, -9.4, -6.3], "PBE0-D3(BJ)": [-14.8, -10.2, -6.9], "r²SCAN-D4": [-15.2, -10.5, -7.2], "ωB97M(2)": [-14.9, -10.2, -7.0], "CCSD(T)": [-14.4, -9.8, -6.7]}}, "H2": {"fastest_at_400_°C": "H2 → 2 H", "log10 of a ceiling on the calculated channels' forward rate per second at 200, 300 and 400 °C": {"ωB97M-V": [-39.8, -31.6, -25.8], "PBE0-D3(BJ)": [-38.0, -30.1, -24.5], "r²SCAN-D4": [-39.4, -31.3, -25.6], "ωB97M(2)": [-39.8, -31.6, -25.8], "CCSD(T)": [-40.2, -31.9, -26.1]}}}}, "simulated_growth": {"about": "Simulated every 25 °C. Growth is the metal's atoms a nm² in the last cycle, and counts from 0.15. It's unlimited, as in chemical vapour deposition, if it's over 30 or if a dose of the precursor by itself still deposits over a quarter as much after 200 to 1,900 s of it, on the shared steps, which lack any traps or routes that this cycle's add. That deposit may then still be changing, by tenfold or more. What one reactant deposits otherwise is named at about that share, and etching is a net loss of the metal. Such rates assume an endless supply of gas. Self-limited growth needn't be saturated, since the cycle may clear the residues that stop a reactant by itself. A window is where growth is self-limited, the metal's share of the deposit is within 9 at.% of the film's, the precursor doesn't go on depositing with its residues, and no foreign solid is named. One is named only if it's favoured at the end of every dose (in unlimited growth, of the precursor's), among the elements and the incomplete set of compounds, nearly all binary, that were calculated. The face also has to hold over one atom a nm² of each of its foreign elements, even if only in whole ligands, so a solid may be favoured within a window too. Of several, the one that gains most for each of its atoms is named, though another may be more stable. All four functionals put every checked deposition from a halide, a carbonyl or RuO4 too far uphill, by about half of its enthalpy's mean size, so a lack of growth, or etching, may be false even where they agree.", "doubt": "Any metal from the precursor by itself grows at this compound face's rates, though it would soon cover the face, so such growth may be false. The precursor's carbon has no sink in the model's main runs, so any that stays shuts the face, and limits the growth by assumption. A lack of deposition by the precursor alone, or a window's upper end, is therefore no sign that it's stable. In the other limit, if its carbon can also become graphite with no barrier, which may be too easy, the precursor alone still stops up to 650 °C in rev-vdW-DF2. Other residues, or fragments that don't reach bare C, can still shut the face, so that is no sign of stability either. Near or below the simulated amounts of O*, DFT's layers rebuild the face or react, so their saturation is unsure, and a real face may go on reacting.", "rev-vdW-DF2": {"outcomes": {"50 to 250 °C": "no growth of NiSi, with solid SiO2 favoured", "275 to 400 °C": "no growth of NiSi, with solid SiC favoured", "425 °C": "self-limited growth, off the film's composition, with solid SiC favoured", "450 °C": "self-limited growth, off the film's composition, with solid SiO2 favoured", "475 to 650 °C": "self-limited growth, off the film's composition"}, "°C": [100, 150, 200, 250, 300, 350, 400], "Ni in a cycle": [0, 0, 0.011, 0, 0, 0.0086, 0.11], "Si in a cycle": [0.011, 0, 0.021, 0.0056, 0.0081, 0.017, 0.23], "Ni from the precursor alone, with no sink for its carbon": [0, 0, 0, 0, 0, 0, 0], "Ni from the precursor alone, if its residues can form solids, and its carbon graphite, with no barrier": [0, 0, 0, 0, 0, 0, 0.0056], "still_changing_in_the_last_cycle": "175 to 250 °C", "C left in broken ligands by its first dose": [24, 17, 12, 12, 10, 10, 10], "at_400_°C_where_the_cycles_give_no_growth": {"left_on_each_nm2": {"Si*": 13, "CH2CCHCCH*": 1.5, "CH2CCC*": 1.3, "O*": 0.81}, "most_limiting_step": "CH2CCC* → CH2C* + C2*, in the dose and purge of H2. Its barrier on the bare face is 2.04 eV. Made ten times faster both ways, it raises the growth a few cycles later from 0.11 to 0.32, the most of 39 tried that pile up no residue. Over the last 20 of 200 more cycles the mean growth is 0.32 with that haste, and 0.11 without."}}, "r²SCAN+rVV10": {"outcomes": {"50 to 300 °C": "no growth of NiSi, with solid SiO2 favoured", "325 to 425 °C": "no growth of NiSi, with solid SiC favoured", "450 to 500 °C": "self-limited growth, off the film's composition, with solid SiC favoured", "525 to 550 °C": "self-limited growth, off the film's composition, with solid SiO2 favoured", "575 to 650 °C": "self-limited growth, off the film's composition"}, "°C": [100, 150, 200, 250, 300, 350, 400], "Ni in a cycle": [0, 0, 0, 0.0066, 0, 0, 0], "Si in a cycle": [0, 0.034, 0, 0.013, 0.0083, 0.0076, 0], "Ni from the precursor alone, with no sink for its carbon": [0, 0, 0, 0, 0, 0, 0], "Ni from the precursor alone, if its residues can form solids, and its carbon graphite, with no barrier": [0, 0, 0, 0, 0, 0, 0], "still_changing_in_the_last_cycle": "175, 250 to 300 and 375 °C", "C left in broken ligands by its first dose": [25, 25, 15, 16, 17, 14, 12], "at_400_°C_where_the_cycles_give_no_growth": {"left_on_each_nm2": {"Si*": 13, "CH2CCC*": 4.1, "O*": 0.3}, "most_limiting_step": "The face is still slowly filling with C, of which the doses remove less than they bring."}}, "optB88-vdW": {"outcomes": {"50 to 400 °C": "no growth of NiSi, with solid SiO2 favoured", "425 to 475 °C": "self-limited growth, off the film's composition, with solid SiO2 favoured", "500 to 625 °C": "self-limited growth, off the film's composition", "650 °C": "unlimited growth, off the film's composition, with solid C favoured; the precursor by itself deposits more if its residues can form Ni3C (which is unstable to its elements at 300 °C, and so stands for an impure film)"}, "°C": [100, 150, 200, 250, 300, 350, 400], "Ni in a cycle": [0, 0.0063, 0, 0, 0.0086, 0.011, 0.039], "Si in a cycle": [0, 0.016, 0, 0, 0.017, 0.021, 0.077], "Ni from the precursor alone, with no sink for its carbon": [0, 0, 0.0075, 0, 0.0056, 0, 0], "Ni from the precursor alone, if its residues can form solids, and its carbon graphite, with no barrier": [0, 0, 0.01, 0, 0.0055, 0, 0], "still_changing_in_the_last_cycle": "175 and 325 to 375 °C", "C left in broken ligands by its first dose": [25, 15, 17, 16, 12, 11, 11], "at_400_°C_where_the_cycles_give_no_growth": {"left_on_each_nm2": {"Si*": 13, "CH2CCC*": 3.5, "O*": 2.3}, "most_limiting_step": "CH2C* + C2* → CH2CCC*, in the dose and purge of Ni(acac)2. Its barrier on the bare face is 1.48 eV. Made ten times faster both ways, it raises the growth a few cycles later from 0.038 to 0.18, the most of 34 tried that pile up no residue. Over the last 20 of 200 more cycles the mean growth is 0.18 with that haste, and 0.037 without."}}, "RPBE": {"outcomes": {"50 to 650 °C": "no growth of NiSi"}, "°C": [100, 150, 200, 250, 300, 350, 400], "Ni in a cycle": [0, 0, 0.009, 0, 0, 0, 0], "Si in a cycle": [0, 0.0061, 0.011, 0.012, 0.044, 0, 0], "Ni from the precursor alone, with no sink for its carbon": [0, 0, 0, 0, 0, 0, 0], "Ni from the precursor alone, if its residues can form solids, and its carbon graphite, with no barrier": [0, 0, 0, 0, 0, 0, 0], "still_changing_in_the_last_cycle": "200 to 225 and 325 °C", "C left in broken ligands by its first dose": [0, 0, 0, 0, 0, 0, 0], "at_400_°C_where_the_cycles_give_no_growth": {"left_on_each_nm2": {"Si*": 13}, "most_limiting_step": "Ni(acac)2* → Ni(acac)* + acac*, in the dose and purge of Ni(acac)2. Its barrier on the bare face is 0.22 eV. Made ten times faster both ways, it raises the growth a few cycles later from 5.7e-05 to 0.00054, the most of 25 tried that pile up no residue. Over the last 20 of 200 more cycles the mean growth is 0.00044 with that haste, and 5.6e-05 without."}}, "rev-vdW-DF2, if every adsorbate crowds every other": {"50 to 150 °C": "no growth of NiSi, with solid SiO2 favoured", "175 to 300 °C": "no growth of NiSi, with solid C favoured", "325 °C": "no growth of NiSi, with solid SiO2 favoured", "350 to 400 °C": "no growth of NiSi, with solid C favoured", "425 °C": "self-limited growth, with solid C favoured", "450 °C": "self-limited growth, off the film's composition, with solid SiC favoured", "475 to 500 °C": "self-limited growth, off the film's composition", "525 °C": "no growth of NiSi", "550 to 650 °C": "no growth of NiSi; the precursor by itself deposits more if its residues can form Ni3C (which is unstable to its elements at 300 °C, and so stands for an impure film)"}}, "one_simulated_cycle": {"about": "Cycle 24 of rev-vdW-DF2's simulation at 425 °C, on each nm². Only the largest amounts are given.", "doses": [{"dose": "Ni(acac)2", "gases_given_off_less_taken_up": {"H2(g)": 1.2, "Ni(acac)2(g)": -0.39, "CO(g)": 0.083, "CH3CCH(g)": 0.042, "CH2CCHCCH(g)": 0.026, "C2H2(g)": 0.025}, "left_after_its_purge": {"Si*": 12, "O*": 2.6, "CH2CCC*": 1.2, "CH2CCHCCH*": 1.1, "CHCCH*": 0.75}, "change_in_solids": {"NiSi2(s)": 0.37}}, {"dose": "SiH4", "gases_given_off_less_taken_up": {"H2(g)": 1.7, "SiH4(g)": -0.79, "CO(g)": 0.088}, "left_after_its_purge": {"Si*": 13, "O*": 2.5, "CH2CCC*": 1.2, "CH2CCHCCH*": 1.1, "CHCCH*": 0.7, "C2*": 0.12}, "change_in_solids": {"NiSi2(s)": 0.02}}, {"dose": "H2", "gases_given_off_less_taken_up": {"H2(g)": -3.1, "C2H4(g)": 1.4, "H2O(g)": 1.3, "C2H2(g)": 0.14, "CH3CCH(g)": 0.1, "CO(g)": 0.085, "CH3CHCH2(g)": 0.022}, "left_after_its_purge": {"Si*": 13, "O*": 1.1, "CH2CCHCCH*": 0.93, "CH2CCC*": 0.7, "C2*": 0.48, "CHCCH*": 0.25}, "change_in_solids": {}}]}, "simulated_window_up_to_400_°C": {"rev-vdW-DF2": "none", "r²SCAN+rVV10": "none", "optB88-vdW": "none", "RPBE": "none", "agreement": "No functional has one.", "rev-vdW-DF2, if every adsorbate crowds every other": "none"}}